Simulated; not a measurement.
{"formula": "MgGa2Se2S2", "space_group": "R-3m", "property": "point defect", "of": {"defect": "Cr on Mg's site"}, "method": {"name": "r²SCAN+rVV10 supercell at one k-point, searched from several starting structures in PBEsol, corrected for its size, and set against HSE06's band edges", "program": "VASP 6.6.1, with our DFT code for the band edges and the permittivity, and pydefect 0.10.1 for the correction", "known_error": "Twenty-nine levels of Ti to Cu, nearly all in tetrahedral semiconductors, were 0.2 eV from measured ones on average, but both in gaps of over 3.5 eV were 0.8 too high; formation energies were 0.5 eV off for Schottky and Frenkel pairs, nearly all in halides, and a like calculation of neutral oxygen vacancies was 0.8 eV off."}, "notes": ["Charges from +4 to 0 were calculated, in a supercell of 49 atoms whose images lie 10.1 Å apart. There, at one mean-value k-point, away from Γ, VASP relaxed 29 defect structures with PBEsol, and then, with r²SCAN+rVV10, the best at each charge that the defect held. A relaxation stops, often at its first step in the second functional, once it is predicted to gain under 4 meV more in the first or 8 meV in the second, and that gain is counted. One that runs out of steps may have up to 50 meV left. The size correction (after Kumagai and Oba) uses a static permittivity of 6.6 to 10.4 by axis.", "Only the nearest neighbours are listed, so longer bonds may be left out.", "The remaining notes are on the crystal's structure and ground state.", "The gap in r²SCAN+rVV10 is typically 20 to 30% too narrow, by our tests."], "caution": "Some of these results are doubtful; see the notes after them.", "values": {"stable_charges": null, "transition_levels": null, "formation_energy_with_fermi_level_at_valence_band_top_eV": null, "formation_energy_with_fermi_level_in_mid_gap_eV": null}, "structure": {"cell": {"a": 3.806, "c": 37.604}, "sites": [["Mg", "3a", 0, 0, 0], ["Ga", "6c", 0, 0, 0.2401], ["Se", "6c", 0, 0, 0.1227], ["S", "6c", 0, 0, 0.2982]], "relaxed_in": "r²SCAN+rVV10", "starting_structure": "a calculated one, made by putting other elements into a structure from the Materials Project or the Crystallography Open Database and relaxing it with the learned potential PET-OMat"}, "ground_state": {"method": "r²SCAN+rVV10", "program": "our DFT code", "energy_above_hull_meV_per_atom": 0, "magnetic_order": "none"}, "notes_on_the_results": {"notes": ["The band edges are HSE06's, by our DFT code, 2.4 eV apart. Aligned by the mean electrostatic potential, HSE06's valence-band top lies 0.36 eV below r²SCAN+rVV10's, and its conduction-band bottom 0.21 eV above r²SCAN+rVV10's, whose gap is 1.81 eV with the supercell's settings. Unless it is said below, a deep level stays put while those edges move, so its depth changes by that edge's shift.", "The defect's levels aren't settled, since at a charge of +2 a run didn't finish or didn't settle.", "The study goes on without counting those runs of the defect, so none of the numbers below is settled. That leaves no calculated state at a charge of +2, though one there may be stable. It may lie far lower, so any formation energy below may be far too high, and any charge beyond those that were calculated is a guess. As the Fermi level rises through the gap, the defect's charge goes from +1 to 0. (+1/0) isn't settled: at a charge of 0, a further electron may well be held like the one before it, but this method can't show by how much. It isn't known whether the defect can turn negative.", "At a charge of +1, with three unpaired electrons and 93% of the atoms' spin on one Cr, it has 6 S at 2.44 Å, where Mg had 6 S at 2.56 Å.", "Formation energy, not settled: −0.60 eV with the Fermi level in mid-gap (−1.79 eV at the valence-band top and 0.56 eV or less at the conduction-band bottom), under the conditions of growth that favour the defect most, with chemical potentials, counted from the elements at 0 K, of −1.14 eV for Cr and −2.57 eV for Mg, in equilibrium with solid Ga₂Se₃ from the Materials Project, solid Cr₂S₃ from the Materials Project, solid GaSe from the Materials Project and solid GaCrS₃ (structure by analogy). Where the energy is below zero, the defect would form until it had moved the Fermi level.", "At a charge of 0 at least one starting structure didn't settle, or rearranged the whole cell, and is left out. Where Cr has a partly filled d or f shell, its levels are less sure, since r²SCAN misplaces such a shell.", "These further numbers aren't settled. By r²SCAN+rVV10's own states, at +4, +1 and 0, (+1/0) lies 0.03 eV inside the conduction band. A carrier in a wide orbital is counted from its band edge there, and moves with it from r²SCAN to HSE06. The energy of so spread an electron depends on the cell. At its one k-point, the perfect crystal's lowest empty level lies 0.58 eV above the conduction-band bottom."]}, "run_times": {"this_property": ["Our DFT code, r²SCAN single point, 2 runs (7 atoms): 6 s (100 k-points) and 8 s (256 k-points) on 4 vCPUs (AMD EPYC).", "Our DFT code, r²SCAN single point with band energies, 2 runs (7 atoms, 100 k-points): 6 s (bands at 3 k-points) and 10 s (bands at 59 k-points) on 4 vCPUs (AMD EPYC).", "Our DFT code, HSE06 single point with band energies (7 atoms, 100 k-points, bands at 2 k-points): 6.7 min on 16 vCPUs (AMD EPYC).", "Our DFT code, r²SCAN single point with band energies (7 atoms, 128 k-points, bands at 4 k-points): 10 s on 4 vCPUs (Intel Xeon).", "Our DFT code, r²SCAN DFPT Γ-point phonons, permittivity and Born charges with their ground state (7 atoms, 98 k-points, further k-points of its own for the field's response): 14 s on 16 vCPUs (AMD EPYC).", "pydefect, finite-size charge corrections, 25 runs: 2 to 3 s each on 4 vCPUs (AMD EPYC), summing to 53 s.", "Its runs, timed or not, include those on the perfect crystal, and any on an element, but not those behind its hull of competing phases."]}}